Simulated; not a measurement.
{"formula": "BaMg2CrN4", "space_group": "Pmn2_1", "property": "band gap under pressure", "method": {"name": "r²SCAN, from cells of slightly less and more volume with the shape and atoms relaxed, at 0 K", "program": "dft", "known_error": "In our tests of r²SCAN on nine mostly stiff crystals without moments, the gap's dE/d ln V was on average 1.0 eV from the measured one and its dE/dP 7 meV per GPa, though a soft crystal's error per GPa can be many times that."}, "notes": ["The remaining notes are on the crystal's structure and ground state.", "The gap in r²SCAN is typically 20 to 30% too narrow, by our tests."], "values": {"gap_slope_with_pressure_meV_per_GPa": 14.7, "gap_slope_with_log_volume_eV": -1.49, "least_direct_gap_slope_with_log_volume_eV": -1.49, "hydrostatic_bulk_modulus_GPa": 101}, "structure": {"cell": {"a": 7.385, "b": 5.556, "c": 5.558}, "sites": [["Ba", "2a", 0, 0.1604, 0], ["Mg", "4b", 0.241, 0.3357, 0.4945], ["Cr", "2a", 0, 0.7916, 0.4911], ["N", "2a", 0, 0.1101, 0.5072], ["N", "2a", 0, 0.7151, 0.1853], ["N", "4b", 0.1855, 0.6714, 0.6355]], "relaxed_in": "r²SCAN", "starting_structure": "a calculated one from the Alexandria database"}, "ground_state": {"method": "r²SCAN", "program": "dft", "energy_above_hull_meV_per_atom": 74, "band_gap_eV": 1.74, "magnetic_order": "none"}, "notes_on_the_results": {"notes": ["With 2% less and more volume (steps of 0.02 in ln V), and the shape and atoms relaxed, the pressure changes by +2.10 and −1.95 GPa, which is a bulk modulus of 101 GPa. Each 1% of volume changes a by 0.14%, b by 0.56% and c by 0.29%.", "The r²SCAN gap changes by +30 meV when squeezed and by −30 meV when stretched, so dE/d ln V is −1.49 eV and dE/dP is 14.7 meV per GPa.", "The least direct gap changes by +31 meV when squeezed and by −29 meV when stretched, so its dE/d ln V is −1.49 eV and its dE/dP is 14.8 meV per GPa."]}, "run_times": {"this_property": ["r²SCAN relaxation in a fixed cell, 6 runs (16 atoms, 200 k-points): from 15 s (3 steps) to 28 s (5 steps) on 16 vCPUs, summing to 1.9 min.", "r²SCAN single point with band energies, 3 runs (16 atoms, 36 k-points): from 18 s (bands at 44 k-points) to 19 s (bands at 42 k-points) on 4 vCPUs (AMD EPYC), summing to 56 s.", "Together these used 35 vCPU-minutes."]}}